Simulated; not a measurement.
{"formula": "Bi2CuO4", "space_group": "P4/ncc", "property": "vacancy", "of": {"defect": "O vacancy", "charge": 0}, "method": {"name": "r²SCAN supercell, relaxed in a fixed cell", "program": "dft", "known_error": "In 25 pure metals the vacancy's energy was 0.3 eV from the measured one on average and up to 1.1 eV off, and O's in twelve oxides 0.8 eV and up to 1.9; no alloy or metallic compound was checked, and of magnetic compounds only two oxides, whose O vacancies were 0.3 and 0.9 eV too high."}, "notes": ["It is in an antiferromagnetic supercell of 84 atoms that repeats every 10.3 Å.", "In the compound the chemical potential of O is at most its element's, and wherever it is lower, the vacancy costs less by as much.", "Only the neutral defect was calculated, though in a crystal with a gap a charged one may cost less.", "The values leave out spin–orbit coupling.", "The remaining notes are on the crystal's structure and ground state.", "r²SCAN can choose the wrong magnetic order, or give one to a crystal that really has none."], "caution": "The crystal's structure or ground state is in some doubt; see the notes after the results.", "values": {"formation_energy_with_its_atom_put_in_its_element_eV": 3.27, "the_same_with_no_atom_moved_eV": 3.58, "element_as": "O₂ molecules", "change_of_net_moment_muB": 0.0}, "structure": {"origin_choice": 2, "cell": {"a": 8.497, "c": 5.849}, "sites": [["Bi", "8f", 0.0815, 0.9185, 0.25], ["Cu", "4c", 0.25, 0.25, 0.0772], ["O", "16g", 0.0488, 0.1439, 0.0895]], "relaxed_in": "r²SCAN", "starting_structure": "a measured one from the Crystallography Open Database"}, "ground_state": {"method": "r²SCAN", "program": "dft", "energy_above_hull_meV_per_atom": 0, "magnetic_order": "antiferromagnetic"}, "notes_on_the_results": {"notes": ["Relaxing moves the nearest atoms: 1 Cu by 0.13 Å inwards; 1 Bi by 0.12 Å inwards.", "The crystal's gap in r²SCAN is 1.32 eV, and the vacancy leaves 1.0 electrons in it, about 0.7 eV above the valence band.", "A learned potential (PET-OMat) gave DFT its first guess, and found no other low minimum by pushing the atoms around this vacancy.", "The remaining notes are on the crystal's structure and ground state.", "Without a U, the gap in r²SCAN of a compound with moments on an open d shell can be several times too narrow."]}, "run_times": {"this_property": ["The learned potential PET-OMat, relaxations of a supercell with a vacancy (83 atoms, 1 defect position): 38 s on 16 vCPUs (AMD EPYC).", "r²SCAN relaxation in a fixed cell, 2 runs (9 k-points, spin-polarised): 16 min (84 atoms, 4 steps) and 21 min (83 atoms, 10 steps) on 16 vCPUs.", "r²SCAN single point, 2 runs (28 atoms, spin-polarised): 63 s (27 k-points) and 92 s (48 k-points) on 4 vCPUs (AMD EPYC).", "r²SCAN single point, 2 runs (83 atoms, spin-polarised): 4.0 min (9 k-points) and 7.8 min (16 k-points) on 16 vCPUs (Intel Xeon).", "Together these used 13 vCPU-hours.", "Its runs, timed or not, include those on the perfect crystal, but not any shared ones behind its element's energy."]}}